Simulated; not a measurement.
{"step": "HCl* → Cl* + H*", "face": "HfN(100)", "about": "Part of a network of reactions for the thermal atomic layer deposition of HfN on itself. The slab was cut from the crystal at rev-vdW-DF2's lattice (a = 4.529 Å), and is 6.9 Å thick, with its lowest 50% of atoms held and Hf and N outermost. In rev-vdW-DF2 it had the lowest surface energy of 6 endings with the film's own formula, of 6 low-index faces that aren't polar, each in its smallest cell. In rev-vdW-DF2's tests of this slab with Cl, CO and an adatom, a finer k-mesh than the energies' moved an energy of adsorption by up to 0.02 eV (1.1%), a wider cell (where the site was the same) by 0.01 eV (0.6%), and more held layers by 0.07 eV (3.0%), where the percentages are of those energies' mean size. Its low work function can bring the program's warning of density in the vacuum, but 7.5 Å more vacuum moved the energies of NH₃, NH₂ and Br by at most 0.001 eV (0.1% of their binding). Vibrations are taken on a rigid slab, so by the reduced mass the stretch of a bond to one of its N, other than H's, can be a quarter or more too low.", "method": "Plane-wave PAW DFT in our DFT code. rev-vdW-DF2 made the structures and vibrations, from starts that learned potentials proposed, and r²SCAN+rVV10, optB88-vdW and RPBE are single points on those structures. optB88-vdW is close kin to rev-vdW-DF2, so their agreement shows little, and RPBE has no dispersion, so it binds large fragments too weakly. A star marks what is adsorbed. Each fragment is alone in its cell on a clean face, where a film that grows is crowded and rough. Energies are electronic, with no zero-point energy unless they say so. The slab is Hf40N40, with its lowest 40 atoms held, in a cell of 1.03 nm² by 25 Å, with a dipole correction. Its k-mesh is 2×2 shifted for structures and 3×3 for energies, which are extrapolated from a Gaussian smearing of 0.2 eV. Each energy had a search for lower electronic states. rev-vdW-DF2's also tested for a magnet, and the other methods have spin only where it found one. Wavenumbers are with the slab held still, so by the reduced mass the stretch of a bond to one of its atoms is too low, by up to about half where that atom is much the lighter. Reactants and products are each at their lowest found, and apart, from runs that aren't among those timed here. Free molecules and solids were relaxed in rev-vdW-DF2 too, in cells and meshes of their own, and each method has one cutoff for them and the slab. Atoms count as bonded within 1.22 times the sum of their covalent radii plus 0.1 Å, and hollows of different stacking aren't told apart.", "search": "The learned potential PET-MAD began 18 scans and 40 guesses with the bonds half made, and refined the lowest, which it also tried at 24 other places. Another learned potential climbed from 32 copies of the lowest tops. DFT tried 2 of the lowest paths, and a lower one may exist. Moves between sites and conformers are taken to be faster than the step. One calculator jumped between all these structures, which is the likely cause of any warning on its trajectory's energy.", "known_errors": ["Against 15 barriers of small molecules on Ru, Rh, Ir and NiAl, derived from measurements (three are those of functionals that match molecular beams, one of them RPBE), the mean absolute error was 0.41 eV (46% of the mean size) in rev-vdW-DF2, 0.50 (55%) in r²SCAN+rVV10, 0.35 (39%) in optB88-vdW and 0.16 (18%) in RPBE. On average rev-vdW-DF2 put the 7 from the gas 0.56 eV (77%) too low, the 5 splittings on the surface 0.29 eV (31%) too low and the 3 recombinations 0.28 eV (22%) too high. In rev-vdW-DF2, 29 differences between them of over 0.2 eV (0.87 on average) were 58% off, and 86% had the right sign. So rev-vdW-DF2 missed our pass mark (0.2 eV and 25%, with differences under 50% off and 85% right in sign). RPBE met it. Trends between faces are barely tested. No measured case had a halogen, a precursor or a large ligand, or was on Mo or a silicide.", "A random 162 steps were searched again on PET-MAD alone, about three times as hard and from another seed. In rev-vdW-DF2 its top was over 0.1 eV lower (about 14% of a typical barrier) in 24, and that much higher in 11. Only 10 of the lower ones were converged saddles that lead to the products, and those were at most 0.5 eV lower.", "As a test of the program alone, VASP made r²SCAN+rVV10 single points on the same structures for 1099 steps of smaller fragments without spin. Its barriers differed from our DFT code's by a mean 0.004 eV (0.6% of their mean size), and by at most 0.03."], "outcome": "On the lowest proposed path DFT found no saddle, and its start relaxed straight to the products. The top is no stationary point: DFT relaxed it with its reacting coordinates held where PET-MAD's path was highest, and with springs on any other bond within the adsorbate that was about to part.", "in_rev-vdW-DF2": {"apart": {"Cl*": "Cl to 1 Hf", "H*": "H to 1 Hf"}, "along_the_path": {"top": {"eV_against_the_top_on_the_structures_mesh": 0.0, "parting_Cl1–H2_Å": 1.3, "bonded": "Cl to 1 Hf"}, "after": {"eV_against_the_top_on_the_structures_mesh": -2.32, "parting_Cl1–H2_Å": 3.69, "bonded": "Cl to 1 Hf; H to 1 Hf"}}, "at_the_top": {"bonds_to_the_slab_Å": {"Cl1–Hf(s)": [2.82]}, "own_bonds_Å": {"Cl1–H2": 1.3}, "bader_charge_e": -0.11, "bader_charges_e": {"Cl1": -0.36, "H2": 0.24}, "work_function_eV": {"clean": 2.87, "with_it": 2.91}, "d_band_centre_of_the_bonded_atoms_when_clean_eV": 1.44, "largest_move_of_a_slab_atom_Å": 0.03, "wavenumbers_cm-1": "408i 201i 52 103 133 2449", "structure_Å": "Cl1 0.00 0.00 2.69; H2 -0.95 -0.88 2.57; Hf(s) 0.15 0.26 -0.11"}}, "notes": ["HCl* has no energy, as it relaxed to Cl* + H*.", "No barrier was sought between the gas and its adsorbed state."], "run_times": ["a search for a fragment's poses with the learned potential PET-MAD (82 atoms): 111 s on 16 vCPUs (AMD EPYC).", "a search for a step's saddles with the learned potential PET-MAD (82 atoms): 658 s on 16 vCPUs (AMD EPYC).", "rev-vdW-DF2 search for a saddle and its ends in our DFT code, with the learned potential PET-MAD choosing the steps, 2 runs (82 atoms): 902 to 3,404 s each on 16 vCPUs (Intel Xeon).", "rev-vdW-DF2 relaxation of a slab in our DFT code (80 atoms): 41 s on 16 vCPUs (AMD EPYC).", "rev-vdW-DF2 single point on a slab in our DFT code, with a search for lower electronic states, 3 runs (80 to 82 atoms): 50 to 641 s each on 16 vCPUs (AMD EPYC, Intel Xeon).", "r²SCAN+rVV10 single point on a slab in our DFT code, with a search for lower electronic states, 2 runs (80 to 82 atoms): 185 to 186 s each on 16 vCPUs (AMD EPYC).", "optB88-vdW single point on a slab in our DFT code, with a search for lower electronic states, 2 runs (80 to 82 atoms): 68 to 160 s each on 16 vCPUs (AMD EPYC).", "RPBE single point on a slab in our DFT code, with a search for lower electronic states, 2 runs (80 to 82 atoms): 53 to 60 s each on 16 vCPUs (AMD EPYC).", "searches for saddles and their ends with a learned potential, and not DFT (82 atoms): 32 s on one shared H100.", "rev-vdW-DF2 force constants of an adsorbate by finite differences in our DFT code (82 atoms): 196 s on 16 vCPUs (AMD EPYC)."]}